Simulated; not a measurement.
{"formula": "ZrOSe", "space_group": "P4/nmm", "property": "effective masses", "method": {"name": "r²SCAN without spin–orbit coupling or phonons, as the bare bands' conductivity masses, averaged over each edge's carriers at 300 K", "program": "The DFT code and BoltzTraP2 26.3.1", "known_error": "In our tests against HSE06 with spin–orbit coupling, r²SCAN's mean masses were 8% off for the electrons of 12 semiconductors and 13% off for the holes of nine, which were mostly too light."}, "notes": ["A carrier's mass is the harmonic mean over directions.", "The distance to the next band is the least at one k-point, among the states within 0.1 eV of the edge."], "caution": "The crystal's structure or ground state is in some doubt; see the notes after the results.", "values": {"electron_mass_mₑ": 0.44, "electron_masses_by_direction_mₑ": {"in the ab plane": 0.35, "along c": 1.0}, "electron_density_of_states_mass_mₑ": 0.49, "effective_density_of_conduction_states_at_300_K_per_cm3": 8.6e+18, "conduction_bottom_at": "Γ", "distance_to_the_next_conduction_band_eV": 0.42, "hole_mass_mₑ": 0.54, "hole_masses_by_direction_mₑ": {"in the ab plane": 0.44, "along c": 1.0}, "hole_density_of_states_mass_mₑ": 0.94, "effective_density_of_valence_states_at_300_K_per_cm3": 2.3e+19, "valence_top_at": "Γ", "distance_to_the_next_valence_band_eV": 0.0}, "structure": {"origin_choice": 2, "cell": {"a": 3.673, "c": 6.682}, "sites": [["Zr", "2c", 0.25, 0.25, 0.1837], ["O", "2a", 0.75, 0.25, 0], ["Se", "2c", 0.25, 0.25, 0.6311]], "relaxed_in": "r²SCAN", "starting_structure": "a calculated one from the Alexandria database"}, "ground_state": {"method": "r²SCAN", "program": "dft", "energy_above_hull_meV_per_atom": 58, "magnetic_order": "none"}, "notes_on_the_results": {"notes": ["Two bands meet at the valence top, to within 5 meV.", "The remaining notes are on the crystal's structure and ground state.", "Another structure of this formula, one from the Materials Project in space group P2_13, lies 25 meV per atom below the crystal.", "At its size, the gap in r²SCAN is typically 20 to 40% too narrow, by our tests, and can be under half the real one."]}, "run_times": {"this_property": ["r²SCAN single point with band energies, 6 runs (6 atoms, 100 k-points): from 6 s (bands at 90 k-points) to 11 s (bands at 320 k-points) on 4 vCPUs (AMD EPYC), summing to 51 s.", "BoltzTraP2, band interpolation and Boltzmann transport (6 atoms, 3 bands, 293 irreducible k-points): 16 s on 4 vCPUs (AMD EPYC).", "Together these used 4.5 vCPU-minutes."]}}